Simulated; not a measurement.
{"formula": "HfIrPt2", "space_group": "P4/mmm", "property": "electric field gradients and quadrupole couplings", "method": {"name": "r²SCAN", "program": "dft", "known_error": "These runs use's own PAW data, which differ from the ground state's."}, "notes": ["The gradients are for atoms at rest. Vzz is the tensor's principal value of largest size. A coupling is the size of eQVzz/h, for the isotope's tabulated quadrupole moment Q (Stone, IAEA, INDC(NDS)-0833, 2021).", "Spin–orbit coupling is left out, which can move the gradients at and beside Hf, Ir and Pt. In our tests it moved some heavy elements' by next to nothing, and Bi's in Bi₂Se₃ by over half.", "We haven't compared a gradient at Pt with measurement, so the known error doesn't cover it."], "caution": "Some of these results are doubtful; see the notes after them.", "values": {"sites": {"Hf": {"Vzz_1e21_V_per_m2": 3.63, "asymmetry": 0.0, "isotope": "177Hf", "quadrupole_coupling_size_MHz": 296, "highest_NQR_line_MHz": 63.4}, "Ir": {"Vzz_1e21_V_per_m2": -5.26, "asymmetry": 0.0, "Vzz_axis": "along c", "isotope": "191Ir", "quadrupole_coupling_size_MHz": 104, "highest_NQR_line_MHz": 51.9}, "Pt": {"Vzz_1e21_V_per_m2": 5.2, "asymmetry": 0.56}}}, "structure": {"cell": {"a": 3.951, "c": 4.04}, "sites": [["Hf", "1a", 0, 0, 0], ["Ir", "1c", 0.5, 0.5, 0], ["Pt", "2e", 0, 0.5, 0.5]], "relaxed_in": "r²SCAN", "starting_structure": "a calculated one from the Alexandria database"}, "ground_state": {"method": "r²SCAN", "program": "dft", "energy_above_hull_meV_per_atom": 26, "magnetic_order": "none"}, "notes_on_the_results": {"notes": ["By Löwdin's projections in the DFT code, Ir's d orbitals hold 8.04 electrons, and dxy + dx²−y² − (dxz + dyz)/2 − dz² is +0.07, with z along the axis of Vzz. These counts move charge from anions to cations, so they compare only between sites with like neighbours, and to about 0.03 electron. A positive imbalance makes Vzz more positive, but uneven p orbitals, which aren't counted, often outweigh it.", "The gradient at Pt is what is left of large parts that cancel.", "The gradient at Ir is less sure than the known error says.", "At Hf and Pt, a coarser mesh of k-points may change the gradient by up to a quarter, or by 0.04 × 10²¹ V/m² where it is small."]}, "run_times": {"this_property": ["r²SCAN single point with electric field gradients (4 atoms, 15,200 k-points): 73 s on 4 vCPUs (Intel Xeon).", "r²SCAN single point with electric field gradients on a coarser k-mesh as a check (4 atoms, 6,300 k-points): 45 s on 4 vCPUs (Intel Xeon).", "r²SCAN single point (4 atoms, 3,168 k-points): 25 s on 4 vCPUs (AMD EPYC).", "Together these used 9.5 vCPU-minutes."]}}